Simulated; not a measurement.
{"formula": "BaCa2Ag4", "space_group": "Immm", "property": "optical response and colour of a metal", "method": {"name": "r²SCAN", "program": "dft", "known_error": "In our tests on 21 metals, its reflectance near 633 nm missed the measured one by 4 percentage points in the median, but by 19 to 28 in copper, TiN and AuAl₂, and in an earlier test by 38 in VN."}, "notes": ["The spectrum is that of independent particles, without local fields or spin–orbit coupling. The free electrons' damping isn't calculated, but taken as 0.1 eV. The transitions between bands are smeared by 0.1 eV, and their lifetimes, which would smooth peaks and dips, are left out.", "A reflectance is a flat surface's at normal incidence, and the colour is that of its mirror reflection in daylight. They and ε are means over polarisations. The film is free-standing and has that mean ε, and the sunlight is AM1.5G. The sphere is far smaller than the wavelength, and a value for a range is a mean over photon energy.", "r²SCAN puts the filled d bands of Ag too high, so any transitions from them begin too low, in a true metal by some tenths of an eV.", "The lowest plasmon is taken as the first energy at which ε₁ rises through zero with an ε₂ under 2, or under 5 if that zero is sharp. The strongest peak of energy loss can lie far higher. Over 8 eV ε₁ often grazes zero, so the plasmon can be many eV wide, and another zero could have counted. Its energy hasn't been tested against measurement."], "structure": {"cell": {"a": 4.219, "b": 4.686, "c": 19.864}, "sites": [["Ba", "2a", 0, 0, 0], ["Ca", "4j", 0.5, 0, 0.311], ["Ag", "4i", 0, 0, 0.4282], ["Ag", "4j", 0.5, 0, 0.1512]], "relaxed_in": "r²SCAN", "starting_structure": "a calculated one from the Alexandria database"}, "values": {"unscreened_plasma_energy_of_free_electrons_eV": 3.85, "least_unscreened_plasma_energy_over_polarisations_eV": 3.52, "polarisation_of_plasmon_and_onset": "along b", "lowest_plasmon_eV": 8.02, "interband_onset_eV": null, "reflectance_percent": {"450 nm": 64, "550 nm": 66, "633 nm": 67, "650 nm": 68}, "permittivity_at_633_nm": {"ε1": -8.9, "ε2": 8.2}, "interband_ε2": {"0.5 eV": 71, "0.75 eV": 38, "1 eV": 27, "1.25 eV": 29, "1.5 eV": 18, "2 eV": 8.0, "3 eV": 3.2, "5 eV": 3.5}, "plasmonic_quality_−ε1/ε2_at_633_nm": 1.1, "colour_CIELAB": {"L*": 84, "a*": -1, "b*": 2, "C*": 2}, "sunlight_absorbed_by_an_opaque_piece_percent": 32, "daylight_through_a_10_nm_film_percent": 43, "width_of_hyperbolic_range_eV": 0.0, "absorption_of_a_small_sphere_in_water_um2_per_um3": {"400 to 700 nm": 43, "700 to 1350 nm": 5.5}, "mean_interband_ε2_from_800_to_2500_nm": 34}, "ground_state": {"method": "r²SCAN", "program": "dft", "energy_above_hull_meV_per_atom": 17, "magnetic_order": "none"}, "notes_on_the_results": {"notes": ["The free electrons' plasma energy is 3.85 eV (3.5 along a, 4.3 along b and 3.7 along c). The plasmon is given for light polarised along b, where the crystal conducts best. That polarisation's ε₁ first rises through zero at 4.08 eV, but with an ε₂ of 2.3 that is too damped to count as a plasmon. With such a loss a zero counts only if its width is under a fifth of its energy, and this one's width is 2.25 eV. The lowest zero that is sharp, or has little loss, is the plasmon at 8.02 eV.", "Up to 8 eV, the mean ε₂ of the transitions between bands has a local peak of 3.9 at 5.8 eV. For light polarised along b, the ε₂ of the transitions between bands is already over 1 at 0.3 eV, the lowest energy that is looked at, so no onset is given. A clear window, in which it stays under 1 just above the plasmon, is looked for only where the plasmon lies under 5 eV.", "At 633 nm, by axis, ε is −4.1 + 9.3i along a, −8.8 + 8.5i along b and −14 + 6.7i along c. Depending on the polarisation, it reflects 52% along a, 67% along b and 80% along c, a contrast of 28 points.", "Between 0.5 and 5 eV, a small sphere of it in water absorbs with its most prominent peak at 3.30 eV, where its cross-section for each volume is 117 μm² per μm³ and ε is −3.3 + 2.4i for the polarisation that absorbs most. The sphere's plasmon needs ε₁ near −3.5 and a small ε₂.", "From 5.74 eV to 5.99 eV, ε₁ is negative for one polarisation and positive for another, and that is the widest of several such stretches. But to count as hyperbolic it has to be larger in size than ε₂ in both, and no such range is 0.05 eV wide. Within that stretch it comes nearest at 5.86 eV, where ε is 0.50 + 4.3i along a, −0.42 + 3.5i along b and −0.29 + 3.8i along c."]}, "run_times": {"this_property": ["r²SCAN single point with independent-particle optics (7 atoms, 320 k-points, 69 empty bands): 20 min on 4 vCPUs (AMD EPYC)."]}}